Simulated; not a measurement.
{"formula": "Sr3Au2Sb2", "space_group": "C2/m", "property": "Bader charges", "method": {"name": "r²SCAN+rVV10, with Bader's analysis of the density", "program": "our DFT code", "known_error": "In our tests on over 100 crystals, our DFT code's and VASP's mean charges of an element differed by 0.01 e in the median, and by about 0.3 e at most, in perchlorates, where our DFT code's match a calculation with all the electrons."}, "notes": ["A Bader charge is not an oxidation state: in a salt it's usually smaller, and in an alloy it also counts how the atoms share the space.", "Our own script averages the atoms' charges, and gives any maximum of the density on a bond between two like atoms of a non-metal or metalloid to those atoms.", "Electrons between the atoms, as in an electride, count as an atom's unless the density has a maximum there.", "The values leave out spin–orbit coupling."], "values": {"mean_charges_e": {"Sr": 1.4, "Au": -0.89, "Sb": -1.22}, "mean_basin_volumes_Å3": {"Sr": 20.2, "Au": 30.4, "Sb": 43.9}}, "structure": {"cell": {"a": 11.668, "b": 4.718, "c": 8.064, "beta": 109.56}, "sites": [["Sr", "2a", 0, 0, 0], ["Sr", "4i", 0.1677, 0, 0.6499], ["Au", "4i", 0.3134, 0, 0.0613], ["Sb", "4i", 0.4551, 0, 0.6684]], "relaxed_in": "r²SCAN+rVV10", "starting_structure": "a calculated one from the Alexandria database"}, "ground_state": {"method": "r²SCAN+rVV10", "program": "our DFT code", "energy_above_hull_meV_per_atom": 79, "magnetic_order": "none"}, "run_times": {"this_property": ["Our DFT code, r²SCAN+rVV10 single point with Bader charges (7 atoms, 480 k-points): 15 s on 16 vCPUs (AMD EPYC)."]}}